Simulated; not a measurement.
{"formula": "TlSrTiCl6", "space_group": "Cc", "property": "band gap", "method": {"name": "HSE06, without phonons or spin–orbit coupling, but for the values that name the coupling", "program": "dft", "known_error": "In our tests on 44 magnetic insulators of 3d metals, HSE06 missed the measured gap, mostly an edge of absorption, by 0.7 eV on average, and was usually too wide."}, "notes": ["The least direct gap is taken within one spin.", "Excitations within a partly filled d shell can absorb light far below this gap.", "That is with the moments along c, and is only an estimate, since a magnet's band edges may be other states in the two methods.", "Coordinates of k are in the reciprocal axes of the conventional cell.", "The remaining notes are on the crystal's structure and ground state.", "r²SCAN+U+rVV10 can choose the wrong magnetic order, or give one to a crystal that really has none.", "A U can give moments to a compound with one d electron that really has none, as it does the metal SrVO₃, and VO₂, whose ions really pair.", "With a U, an order of the d orbitals can distort a crystal far more than it really does."], "caution": "The crystal's structure or ground state is in some doubt; see the notes after the results.", "values": {"band_gap_eV": 2.62, "gap_type": "indirect", "valence_top_at": "zone-boundary point k = (0, 1, 0)", "conduction_bottom_at": "Γ", "least_direct_gap_eV": 2.67, "least_direct_gap_at": "zone-boundary point k = (0, 1, 0)", "band_gap_with_spin_orbit_eV": 2.61, "sizes_of_the_largest_moments_within_atomic_spheres_μB": {"Ti": 0.82}}, "structure": {"cell": {"a": 6.834, "b": 12.068, "c": 11.212, "beta": 90.28}, "sites": [["Tl", "4a", 0, 0.0009, 0], ["Sr", "4a", 0.0009, 0.3341, 0.2942], ["Ti", "4a", 0.0014, 0.3328, 0.86], ["Cl", "4a", 0.0762, 0.1641, 0.7465], ["Cl", "4a", 0.2033, 0.4538, 0.7417], ["Cl", "4a", 0.2058, 0.125, 0.2443], ["Cl", "4a", 0.2719, 0.2787, 0.9867], ["Cl", "4a", 0.2858, 0.2714, 0.4894], ["Cl", "4a", 0.4484, 0.0032, 0.4848]], "relaxed_in": "r²SCAN+U+rVV10 (U = 1.4 eV on Ti)", "starting_structure": "a calculated one from the Alexandria database"}, "ground_state": {"method": "r²SCAN+U+rVV10", "program": "dft", "energy_above_hull_meV_per_atom": 36, "band_gap_eV": 1.67, "band_gap_with_spin_orbit_eV": 1.66, "magnetic_order": "ferromagnetic", "kind_of_order_is_decided_in_this_method": false}, "notes_on_the_results": {"notes": ["Both edges belong to the majority spin.", "The gap with spin–orbit coupling is HSE06's, less the 0.01 eV that the coupling takes from the gap in r²SCAN+U+rVV10 on this structure.", "The remaining notes are on the crystal's structure and ground state.", "The crystal's relaxation moved far from the starting structure.", "The crystal's relaxation began in space group P-31c with 18 atoms in the primitive cell, and didn't keep that symmetry.", "The magnetic order is undecided, since the lowest states are too close to rank with confidence.", "The gap depends on the order: in r²SCAN+U+rVV10 and on the same k-points, another state, with opposed spins and no net moment, has a gap that is 0.08 eV wider."]}, "run_times": {"this_property": ["HSE06 single point with band energies (18 atoms, 18 k-points, bands at 4 k-points, spin-polarised): 2.3 min on 16 vCPUs (Intel Xeon)."]}}